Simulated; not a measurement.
{"formula": "Cs2TlVSe4", "space_group": "I-42m", "property": "orbital make-up of the electronic states", "method": {"name": "r²SCAN+rVV10, with Löwdin's projections of the states", "program": "our DFT code", "known_error": "In our tests on 61 crystals, our DFT code and VASP agreed within 0.05 eV on a centre and 1 point on a share nine times in ten, but another choice of orbitals often changes a share by 10 to 60% of itself, and typically moves a centre by 0.1 eV, or by 0.3 for an early metal's d and 0.7 for a metal's p."}, "notes": ["Our DFT code projects the states on free atoms' orbitals, made orthogonal by Löwdin's method, and our own script averages over energy, so counts and shares are approximate.", "A shell's centre is the mean energy of the middle 80% of its filled states, over all its element's atoms, and its marks are the means around their 10% and 90% points. Its count includes its share of the bonds, so a formally empty shell has one too.", "Energies are from the valence-band top, and states are counted down to −17 eV. A shell may have gaps between its marks, so its centre is a mean and needn't be a level. Weight in a distant band can pull a mark far out, and the centre too.", "The shares of the highest filled and the lowest empty state are means over any states that are degenerate with them. Those within 0.3 eV can differ, since a flatter band nearby can outweigh that state.", "The rest of the states lies in shells that aren't named, such as most elements' outer s, or in no orbital, as between the atoms. Most metals' empty p shells aren't projected on, so their neighbours' counts and shares take in part of that weight.", "The empty d shell of Cs isn't projected on, so the other atoms' shares take in part of that weight.", "These states are calculated without spin–orbit coupling, which would split Cs 5p, Se 4p and Tl 6p.", "The remaining notes are on the crystal's structure and ground state.", "The gap in r²SCAN+rVV10 is typically 20 to 30% too narrow, by our tests."], "values": {"filled_shells": {"Cs 5p": {"electrons_per_atom": 6.0, "centre_eV": -7.8, "lower_mark_eV": -8.3, "upper_mark_eV": -7.5}, "Tl 6s": {"electrons_per_atom": 1.8, "centre_eV": -3.95, "lower_mark_eV": -5.2, "upper_mark_eV": -0.2}, "Tl 6p": {"electrons_per_atom": 1.1, "centre_eV": null, "lower_mark_eV": null, "upper_mark_eV": -0.4}, "V 3d": {"electrons_per_atom": 3.7, "centre_eV": -1.55, "lower_mark_eV": -3.9, "upper_mark_eV": -0.3}, "Se 4p": {"electrons_per_atom": 4.7, "centre_eV": -1.32, "lower_mark_eV": -2.7, "upper_mark_eV": -0.3}}, "shares_within_0.3_eV_of_the_valence_band_top_percent": {"Se 4p": 78, "V 3d": 9, "Tl 6s": 8, "Tl 6p": 1, "the rest": 3}, "shares_within_0.3_eV_of_the_conduction_band_bottom_percent": {"V 3d": 71, "Se 4p": 20, "Tl 6p": 3, "the rest": 6}, "shares_of_the_highest_filled_state_percent": {"Se 4p": 62, "Tl 6s": 20, "V 3d": 14, "the rest": 4}, "shares_of_the_lowest_empty_state_percent": {"V 3d": 73, "Se 4p": 13, "the rest": 14}}, "structure": {"cell": {"a": 8.472, "c": 7.696}, "sites": [["Cs", "4c", 0, 0.5, 0], ["Tl", "2a", 0, 0, 0], ["V", "2b", 0, 0, 0.5], ["Se", "8i", 0.1513, 0.1513, 0.3189]], "relaxed_in": "r²SCAN+rVV10", "starting_structure": "a calculated one from the Open Quantum Materials Database"}, "ground_state": {"method": "r²SCAN+rVV10", "program": "our DFT code", "energy_above_hull_meV_per_atom": 33, "magnetic_order": "none"}, "notes_on_the_results": {"notes": ["Part of Tl 6p lies far down, among the s bands, which pull its lower mark down to −11.7 eV, and can pull its centre too, which comes out at −3.35 eV, so neither is given as a value.", "The highest energy at which Cs 5p holds most of the states is −7.24 eV, and the next band begins 2.20 eV above that."]}, "run_times": {"this_property": ["Our DFT code, r²SCAN+rVV10 single point with density of states (8 atoms, 5×5×5 k-mesh, 10×10×10 k-mesh for the density of states): 55 s on 16 vCPUs (Intel Xeon)."]}}